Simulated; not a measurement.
{"formula": "Sr4Hf3SnO12", "space_group": "P-1", "property": "dielectric response", "method": {"name": "r²SCAN perturbation theory, at 0 K", "program": "dft", "known_error": "In our tests against measurements, in r²SCAN, electronic permittivities under 5, in transition metals' compounds, were typically 10% off (4 crystals), and static ones from 20 to 40 were 16% off (20, mostly measured at room temperature)."}, "notes": ["The indices and the reflectance, at normal incidence, hold well below the gap and above the vibrations, and the polarisability is by Clausius and Mossotti's relation. A single permittivity is a mean over directions, and the single index and the reflectance follow from the mean electronic permittivity. The principal indices are listed lowest first, and the birefringence is their spread.", "Tensors have x along a and y in the plane of a and b, and a Born tensor is that of the atom at its site's listed position, with a row for each direction of the field. An element's sites are numbered in the structure's order.", "The listed frequencies are harmonic, at Γ and transverse, with each degenerate set given once. Stability away from Γ wasn't calculated.", "The values leave out spin–orbit coupling.", "The remaining notes are on the crystal's structure and ground state.", "The gap in r²SCAN is typically 20 to 30% too narrow, by our tests."], "values": {"static_permittivity": 24.7, "electronic_permittivity": 4.01, "ionic_permittivity": 20.6, "refractive_index": 2.0, "principal_refractive_indices": [1.999, 2.001, 2.008], "birefringence": 0.009, "reflectance_below_the_gap": 0.112, "electronic_polarisability_Å3_per_formula_unit": 32.4, "static_permittivity_tensor": [[22.6, 0.2, -0.1], [0.2, 26.5, -1.7], [-0.1, -1.7, 24.9]], "electronic_permittivity_tensor": [[4.03, 0, 0], [0, 4.0, 0], [0, 0, 4.0]], "born_charges_e": [{"site": "Sr1", "mean": 2.49, "tensor": [[2.5, -0.1, 0], [-0.12, 2.52, 0.01], [0.02, 0.02, 2.46]]}, {"site": "Sr2", "mean": 2.5, "tensor": [[2.6, 0.11, -0.02], [0.1, 2.42, 0], [-0.01, -0.01, 2.46]]}, {"site": "Hf1", "mean": 5.62, "tensor": [[5.64, 0.25, 0.36], [-0.18, 5.61, -0.04], [-0.28, -0.09, 5.6]]}, {"site": "Hf2", "mean": 5.44, "tensor": [[5.36, 0.19, -0.32], [-0.11, 5.3, 0.06], [0.26, 0.1, 5.66]]}, {"site": "Hf3", "mean": 5.52, "tensor": [[5.66, -0.25, -0.37], [0.18, 5.6, -0.06], [0.22, -0.08, 5.31]]}, {"site": "Sn", "mean": 4.53, "tensor": [[4.53, -0.16, 0.28], [0.12, 4.53, 0.04], [-0.21, 0.07, 4.54]]}, {"site": "O1", "mean": -2.69, "tensor": [[-1.93, 0.02, -0.02], [0.05, -1.75, 0], [-0.02, -0.01, -4.39]]}, {"site": "O2", "mean": -2.69, "tensor": [[-3.12, -1.24, 0.02], [-1.26, -3.14, -0.05], [0.03, -0.06, -1.82]]}, {"site": "O3", "mean": -2.49, "tensor": [[-2.69, -0.9, 0.09], [-0.9, -2.88, 0.13], [0.07, 0.09, -1.91]]}, {"site": "O4", "mean": -2.49, "tensor": [[-2.86, 0.87, 0.06], [0.92, -2.7, -0.05], [0.05, 0, -1.91]]}, {"site": "O5", "mean": -2.69, "tensor": [[-3.12, 1.24, 0], [1.27, -3.14, -0.07], [0, -0.07, -1.81]]}, {"site": "O6", "mean": -2.49, "tensor": [[-1.99, -0.02, -0.1], [-0.07, -1.84, 0.03], [-0.15, 0.04, -3.65]]}], "infrared_active_frequencies_cm-1": [90, 93, 101, 105, 115, 122, 130, 135, 147, 179, 192, 205, 210, 214, 221, 223, 231, 241, 250, 259, 287, 292, 300, 315, 344, 367, 441, 523, 526, 537, 578, 582, 594], "permittivity_that_each_adds": [0.05, 0.35, 0.91, 0.58, 0.12, 0.19, 1.99, 1.49, 0.95, 0.56, 0.82, 1.35, 2.77, 1.41, 0.42, 0.25, 0.05, 0.35, 0.81, 1.34, 0.3, 1.02, 0.86, 0.3, 0.01, 0.03, 0.02, 0.25, 0.18, 0.2, 0.26, 0.24, 0.21], "other_optical_frequencies_cm-1": [91, 107, 117, 120, 133, 135, 145, 164, 170, 242, 278, 296, 317, 328, 394, 407, 416, 443, 559, 574, 597, 734, 773, 811], "highest_polar_longitudinal_frequency_cm-1": 717}, "structure": {"cell": {"a": 5.757, "b": 5.779, "c": 8.146, "alpha": 90.03, "beta": 90.02, "gamma": 90.03}, "sites": [["Sr", "2i", 0.0061, 0.5249, 0.2511], ["Sr", "2i", 0.4955, 0.0256, 0.2514], ["Hf", "1a", 0, 0, 0], ["Hf", "1b", 0, 0, 0.5], ["Hf", "1e", 0.5, 0.5, 0], ["Sn", "1h", 0.5, 0.5, 0.5], ["O", "2i", 0.0668, 0.0145, 0.7498], ["O", "2i", 0.215, 0.285, 0.035], ["O", "2i", 0.2227, 0.2787, 0.4638], ["O", "2i", 0.2792, 0.7775, 0.4647], ["O", "2i", 0.2851, 0.7848, 0.0346], ["O", "2i", 0.4323, 0.5134, 0.749]], "relaxed_in": "r²SCAN", "starting_structure": "a guess, made by putting other elements into another crystal's structure, and relaxing or resizing it with learned potentials"}, "ground_state": {"method": "r²SCAN", "program": "dft", "energy_above_hull_meV_per_atom": 0, "magnetic_order": "none"}, "notes_on_the_results": {"notes": ["Of the 20.6 that the ions add to the mean permittivity, 2.77 comes from the vibration at 210 cm⁻¹ (kinetic energy 56% O and 35% Hf) and 1.99 from that at 130 cm⁻¹ (63% Sr, 18% Hf and 14% O). The lowest vibration that adds 0.1 or more is at 93 cm⁻¹ (65% Sr and 31% Hf), and adds 0.35. The polar vibrations' mean frequency, weighted by what each adds and taken over inverse squares, is 171 cm⁻¹.", "The lowest optical vibration's kinetic energy is 43% Hf, 38% Sr and 12% O, and the highest one's 100% O.", "The structure's symmetry forbids piezoelectricity."]}, "run_times": {"this_property": ["r²SCAN DFPT Γ-point phonons, permittivity and Born charges with their ground state (20 atoms, 36 k-points, further k-points of its own for the field's response): 65 s on 16 vCPUs (AMD EPYC)."]}}